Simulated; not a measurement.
{"formula": "Na4Mn2O5", "space_group": "Fddd", "property": "band gap and magnetic moments under pressure", "method": {"name": "r²SCAN+U (U = 1.7 eV on Mn), from cells of slightly less and more volume with the shape and atoms relaxed, at 0 K", "program": "dft", "known_error": "In our tests of r²SCAN on nine mostly stiff crystals without moments, the gap's dE/d ln V was on average 1.0 eV from the measured one and its dE/dP 7 meV per GPa, though a soft crystal's error per GPa can be many times that, and those tests say nothing of a magnet's slopes."}, "notes": ["The remaining notes are on the crystal's structure and ground state.", "In our tests on oxides, the gap in r²SCAN with a U missed measured ones by 0.5 eV on average, and was about as often too wide as too narrow.", "r²SCAN+U can choose the wrong magnetic order, or give one to a crystal that really has none."], "values": {"gap_slope_with_pressure_meV_per_GPa": 24.0, "gap_slope_with_log_volume_eV": -2.05, "least_direct_gap_slope_with_log_volume_eV": -2.06, "log_moment_slope_with_log_volume": 0.22, "hydrostatic_bulk_modulus_GPa": 85.3}, "structure": {"origin_choice": 2, "cell": {"a": 5.738, "b": 9.353, "c": 19.584}, "sites": [["Na", "32h", 0.1214, 0.3746, 0.4651], ["Mn", "16f", 0.125, 0.3462, 0.125], ["O", "8a", 0.125, 0.125, 0.125], ["O", "16g", 0.125, 0.125, 0.3096], ["O", "16g", 0.125, 0.125, 0.4414]], "relaxed_in": "r²SCAN+U (U = 1.7 eV on Mn)", "starting_structure": "a measured one from the Crystallography Open Database"}, "ground_state": {"method": "r²SCAN+U", "program": "dft", "energy_above_hull_meV_per_atom": 0, "band_gap_eV": 2.2, "magnetic_order": "antiferromagnetic"}, "notes_on_the_results": {"notes": ["With 2% less and more volume (steps of 0.02 in ln V), and the shape and atoms relaxed, in the same magnetic order, the pressure changes by +1.78 and −1.63 GPa, which is a bulk modulus of 85.3 GPa. Each 1% of volume changes a by 0.22%, b by 0.47% and c by 0.31%.", "The r²SCAN+U gap changes by +41 meV when squeezed and by −41 meV when stretched, so dE/d ln V is −2.05 eV and dE/dP is 24.0 meV per GPa.", "The least direct gap changes by +41 meV when squeezed and by −41 meV when stretched, so its dE/d ln V is −2.06 eV and its dE/dP is 24.2 meV per GPa.", "The integral of the spin density's size, which is 0.74 μB per atom, changes by −0.43% when squeezed and by +0.44% when stretched, so d ln m/d ln V is 0.22."]}, "run_times": {"this_property": ["r²SCAN+U relaxation in a fixed cell, 6 runs (22 atoms, 189 k-points, spin-polarised): from 35 s (1 step) to 74 s (4 steps) on 16 vCPUs (AMD EPYC), summing to 5.2 min.", "r²SCAN+U single point with band energies, 3 runs (22 atoms, 189 k-points, spin-polarised): from 29 s to 38 s (both of those: bands at 35 k-points) on 16 vCPUs (AMD EPYC), summing to 1.7 min.", "Together these used 1.8 vCPU-hours."]}}